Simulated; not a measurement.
{"formula": "Hf2RhIrAs2", "space_group": "Pm", "property": "point defect", "of": {"defect": "O on As's site", "site": ["As", "1a", 0.8756, 0, 0.6258]}, "method": {"name": "r²SCAN supercell at one k-point, searched from several starting structures in PBEsol, corrected for its size, and set against HSE06's band edges", "program": "VASP 6.6.1, with our DFT code for the band edges and the permittivity, and pydefect 0.10.1 for the correction"}, "notes": ["This method has missed carriers that trap themselves on low-spin Co in its oxides, so it may miss one on Ir and Rh here, and a level near a band edge may in truth be deeper.", "O₂ is taken as no richer than at 1000 K and 1 bar, and all else is at 0 K.", "The remaining notes are on the crystal's structure and ground state.", "The ground state's band edges weren't searched for again with spin–orbit coupling, so its gap with that may be too wide. The ground state's two gaps alone don't show whether spin–orbit coupling has inverted the bands."], "caution": "Some of these results are doubtful; see the notes after them.", "structure": {"cell": {"a": 7.436, "b": 4.293, "c": 14.236, "beta": 100.03}, "sites": [["Hf", "1a", 0, 0, 0], ["Hf", "1a", 0.2478, 0, 0.7499], ["Hf", "1a", 0.4981, 0, 0.5008], ["Hf", "1a", 0.7495, 0, 0.2484], ["Hf", "1b", 0.0023, 0.5, 0.5011], ["Hf", "1b", 0.2491, 0.5, 0.2484], ["Hf", "1b", 0.5, 0.5, 0.0011], ["Hf", "1b", 0.7522, 0.5, 0.7512], ["Rh", "1a", 0.1869, 0, 0.5631], ["Rh", "1a", 0.6876, 0, 0.0611], ["Rh", "1a", 0.9374, 0, 0.8135], ["Rh", "1b", 0.1862, 0.5, 0.0614], ["Ir", "1a", 0.4377, 0, 0.3128], ["Ir", "1b", 0.438, 0.5, 0.8132], ["Ir", "1b", 0.6882, 0.5, 0.5628], ["Ir", "1b", 0.9372, 0.5, 0.3131], ["As", "1a", 0.125, 0, 0.3754], ["As", "1a", 0.3744, 0, 0.124], ["As", "1a", 0.6254, 0, 0.8753], ["As", "1a", 0.8756, 0, 0.6258], ["As", "1b", 0.1244, 0.5, 0.8752], ["As", "1b", 0.3746, 0.5, 0.6255], ["As", "1b", 0.6249, 0.5, 0.3752], ["As", "1b", 0.8745, 0.5, 0.1241]], "relaxed_in": "r²SCAN", "starting_structure": "a calculated one from the Open Quantum Materials Database"}, "values": {"host_band_gap_eV": 0.56, "stable_charges": [0, -1], "further_charges_may_be_stable": true, "transition_levels": [{"charges": "0/-1", "above_valence_band_eV": 0.12, "below_conduction_band_eV": 0.44, "kind": "probably a shallow acceptor"}], "formation_energy_with_fermi_level_at_valence_band_top_eV": {"0": 5.5, "-1": 5.62}, "formation_energy_with_fermi_level_in_mid_gap_eV": 5.34, "growth_for_these_energies": {"favours_the_defect": "most", "chemical_potentials_from_elements_at_0_K_eV": {"O": -4.98, "As": -0.9}, "in_equilibrium_with": ["solid HfIrAs (structure by analogy)", "solid HfIr₂ from OQMD", "solid HfO₂ from the Materials Project"]}, "unpaired_electrons": {"0": 1, "-1": 0}}, "ground_state": {"method": "r²SCAN", "program": "our DFT code", "energy_above_hull_meV_per_atom": 0, "magnetic_order": "none"}, "notes_on_the_results": {"notes": ["Charges from +1 to −1 were calculated, in a supercell of 96 atoms whose images lie 11.4 Å apart. There, at one mean-value k-point, away from Γ, VASP relaxed twelve defect structures with PBEsol, and then, with r²SCAN, the best at each charge that the defect held. A relaxation stops, often at its first step in the second functional, once it is predicted to gain under 4 meV more in the first or 8 meV in the second, and that gain is counted. One that runs out of steps may have up to 50 meV left. The size correction (after Kumagai and Oba) uses a static permittivity of 20, from our DFT code's perturbation theory with r²SCAN. That functional gives this crystal a direct gap of only 0.24 eV, so the permittivity is a rough one, from a coarse k-mesh that avoids the points of high symmetry. Of three sites it is on the one that is lowest at a charge of +1, by 0.01 and 1.15 eV in PBEsol. Its other charges were started only there, and on another site its levels may differ. Of the eight sites that As has, only three were calculated.", "Aligned by the mean electrostatic potential, HSE06's valence-band top lies 0.16 eV below r²SCAN's, and its conduction-band bottom 0.18 eV above r²SCAN's, whose gap is 0.22 eV with the supercell's settings. These values leave out spin–orbit coupling, which narrows the ground state's gap by 0.08 eV. Unless it is said below, a deep level stays put while those edges move, so its depth changes by that edge's shift.", "At a charge of 0 the hole has a wide orbital made of the band's own states, so that hole's energy is counted from the valence-band top, and moves with it from r²SCAN to HSE06.", "At a charge of 0, with one unpaired electron and 52% of the atoms' spin on four Hf, one O and one Ir, it has 3 Hf at 2.09 to 3.01 Å and 1 Rh at 2.23 Å, where As had 2 Rh at 2.63 Å, 2 Ir at 2.63 Å and 6 Hf at 3.01 to 3.05 Å (of which 3 Hf are now 3.69 to 4.18 Å away, 1 Rh is now 2.92 Å away and 2 Ir are now 2.96 to 4.03 Å away), and lies 1.4 Å off the site. At a charge of −1, it has 3 Hf at 2.09 to 2.95 Å and 1 Rh at 2.25 Å, where As had 2 Rh at 2.63 Å, 2 Ir at 2.63 Å and 6 Hf at 3.01 to 3.05 Å (of which 3 Hf are now 3.73 to 4.20 Å away, 1 Rh is now 2.92 Å away and 2 Ir are now 2.98 to 4.06 Å away), and lies 1.5 Å off the site.", "The charge +1 would be stable if its energy weren't taken to move with the valence-band top from r²SCAN to HSE06. In our runs HSE06 gave about two thirds of such defects a positive charge, so any level near that band may be wrong, and +1 may be stable.", "With the Fermi level at the valence-band top, the formation energy is 5.64 eV at a charge of +1. By these runs that charge is never stable, and in a larger cell the defect may not keep it.", "The level (0/−1) is probably shallow, since nearly all of its depth is the correction for the cell's size. Only the nearest neighbours are listed, so longer bonds may be left out.", "The remaining notes are on the crystal's structure and ground state.", "In r²SCAN, a gap as narrow as this crystal's is often half the real one, or less."], "on_the_method": {"known_error": "Twenty donors' levels were 0.15 eV from measured ones on average, but the seven deeper than 0.1 eV were 0.4 off and the worst 1.4; formation energies were 0.5 eV off for Schottky and Frenkel pairs, nearly all in halides, and a like calculation of neutral oxygen vacancies was 0.8 eV off."}}, "run_times": {"this_property": ["Our DFT code, r²SCAN single point (24 atoms, 24 k-points): 35 s on 4 vCPUs (AMD EPYC).", "Our DFT code, HSE06 single point with band energies, 2 runs (24 atoms, 40 k-points): 13 min (bands at 5 k-points) and 13 min (bands at 2 k-points) on 32 vCPUs (AMD EPYC).", "Our DFT code, r²SCAN single point with band energies (24 atoms, 40 k-points, bands at 4 k-points): 55 s on 4 vCPUs (AMD EPYC).", "Our DFT code, r²SCAN DFPT permittivity and Born charges with their ground state (24 atoms, 18 k-points): 15 min on 16 vCPUs (AMD EPYC).", "Our DFT code, r²SCAN DFPT Γ-point phonons with their ground state (24 atoms, 18 k-points): 3.0 h on 16 vCPUs (AMD EPYC).", "pydefect, finite-size charge corrections, 12 runs: 2 to 3 s each on 4 vCPUs (AMD EPYC), summing to 35 s.", "Its runs, timed or not, include those on the perfect crystal, and any on an element, but not those behind its hull of competing phases."]}}